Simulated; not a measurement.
{"formula": "Sr5Sn3", "space_group": "I4/mcm", "property": "surface energy and work function", "of": {"face": "(1 0 1)", "termination": "half a plane of Sr, with Sr at 0.29 Å and Sn at 0.91 Å beneath it as cut"}, "method": {"name": "r²SCAN on a slab", "program": "dft"}, "notes": ["The cut leaves half of one plane on each side, and a face that ends in a whole plane can have very different values.", "The cut breaks 13.8 Sr–Sn (3.43 to 4.11 Å), 10.0 Sr–Sr (3.91 to 4.35 Å) and 1.3 Sn–Sn (2.92 Å) bonds per nm², for the two new faces together.", "The slab is bare and stoichiometric. A learned potential (PET-OMat) chose its cut and starting positions, from which r²SCAN relaxed it, with its middle held.", "The values leave out spin–orbit coupling."], "caution": "Some of these results are doubtful; see the notes after them.", "structure": {"cell": {"a": 8.608, "c": 16.438}, "sites": [["Sr", "4c", 0, 0, 0], ["Sr", "16l", 0.1787, 0.6787, 0.1401], ["Sn", "4a", 0, 0, 0.25], ["Sn", "8h", 0.3803, 0.8803, 0]], "relaxed_in": "r²SCAN", "starting_structure": "a measured one from the Crystallography Open Database", "slab": {"atoms": 64, "thickness_A": 15.3, "surface_cell": {"a": 10.23, "b": 15.9, "gamma": 100.8}}}, "values": {"surface_energy_J_per_m2": null, "work_function_eV": null}, "ground_state": {"method": "r²SCAN", "program": "dft", "energy_above_hull_meV_per_atom": 4, "magnetic_order": "none"}, "notes_on_the_results": {"notes": ["More than 3.5 Å below the face, neighbouring atoms move 0.6 Å against each other as the slab relaxes, so it may no longer be a piece of this crystal. So its figures are unreliable, and none is given as a value.", "The remaining notes are on the crystal's structure and ground state.", "The ground state's bands, in r²SCAN, touch or overlap only slightly, and that functional can close a real gap.", "Spin–orbit coupling takes the ground state's density of states at the Fermi level from 0.17 to 0.12 per eV per atom."], "on_the_method": {"known_error": "None applies, since it gives no value."}}, "run_times": {"this_property": ["The learned potential PET-OMat, first guess at the structure, which DFT may not use (16 atoms): 8 s on 4 vCPUs (AMD EPYC).", "The learned potential PET-OMat, screening and relaxations of candidate slabs, 3 runs (at most 112 atoms): from 42 s (1 face) to 5.6 min (14 faces) on 16 vCPUs, summing to 8.2 min.", "r²SCAN relaxation in a fixed cell, 6 runs (cell with vacuum): from 37 s (32 atoms, 25 k-points, 4 steps) to 2.5 min (64 atoms, 12 k-points, 5 steps) on 16 vCPUs (AMD EPYC), summing to 10 min.", "r²SCAN single point, 10 runs: from 34 s (32 atoms, 49 k-points, cell with vacuum) to 4.9 min (32 atoms, 42 k-points, cell with vacuum) on 16 vCPUs, summing to 19 min.", "Together these used 9.9 vCPU-hours.", "These runs were for 6 cuts of its faces together."]}}